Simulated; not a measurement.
{"formula": "K3AsS3", "space_group": "P2_13", "property": "orbital make-up of the electronic states", "method": {"name": "r²SCAN+rVV10, with Löwdin's projections of the states", "program": "our DFT code", "known_error": "In our tests on 61 crystals, our DFT code and VASP agreed within 0.05 eV on a centre and 1 point on a share nine times in ten, but another choice of orbitals often changes a share by 10 to 60% of itself, and typically moves a centre by 0.1 eV, or by 0.3 for an early metal's d and 0.7 for a metal's p."}, "notes": ["Our DFT code projects the states on free atoms' orbitals, made orthogonal by Löwdin's method, and our own script averages over energy, so counts and shares are approximate.", "A shell's centre is the mean energy of the middle 80% of its filled states, over all its element's atoms, and its marks are the means around their 10% and 90% points. Its count includes its share of the bonds, so a formally empty shell has one too.", "Energies are from the valence-band top, and states are counted down to −17 eV. A shell may have gaps between its marks, so its centre is a mean and needn't be a level. Weight in a distant band can pull a mark far out, and the centre too.", "The shares of the highest filled and the lowest empty state are means over any states that are degenerate with them. Those within 0.3 eV can differ, since a flatter band nearby can outweigh that state.", "The rest of the states lies in shells that aren't named, such as most elements' outer s, or in no orbital, as between the atoms. Most metals' empty p shells aren't projected on, so their neighbours' counts and shares take in part of that weight.", "The remaining notes are on the crystal's structure and ground state.", "The gap in r²SCAN+rVV10 is typically 20 to 30% too narrow, by our tests."], "values": {"filled_shells": {"K 3p": {"electrons_per_atom": 6.0, "centre_eV": -13.01, "lower_mark_eV": -13.5, "upper_mark_eV": -12.6}, "As 4s": {"electrons_per_atom": 1.7, "centre_eV": -10.18, "lower_mark_eV": -14.0, "upper_mark_eV": -3.1}, "As 4p": {"electrons_per_atom": 2.9, "centre_eV": null, "lower_mark_eV": null, "upper_mark_eV": -1.1}, "S 3p": {"electrons_per_atom": 5.0, "centre_eV": -1.43, "lower_mark_eV": -4.0, "upper_mark_eV": -0.3}}, "shares_within_0.3_eV_of_the_valence_band_top_percent": {"S 3p": 73, "As 4p": 15, "As 4s": 8, "the rest": 5}, "shares_within_0.3_eV_of_the_conduction_band_bottom_percent": {"S 3p": 34, "As 4p": 30, "As 4s": 8, "the rest": 28}, "shares_of_the_highest_filled_state_percent": {"S 3p": 72, "As 4p": 16, "As 4s": 7, "the rest": 4}, "shares_of_the_lowest_empty_state_percent": {"S 3p": 38, "As 4p": 29, "As 4s": 9, "the rest": 24}}, "structure": {"cell": {"a": 9.294}, "sites": [["K", "4a", 0.0742, 0.0742, 0.0742], ["K", "4a", 0.3116, 0.3116, 0.3116], ["K", "4a", 0.8148, 0.8148, 0.8148], ["As", "4a", 0.5248, 0.5248, 0.5248], ["S", "12b", 0.0064, 0.2073, 0.4029]], "relaxed_in": "r²SCAN+rVV10", "starting_structure": "a calculated one from the Materials Project"}, "ground_state": {"method": "r²SCAN+rVV10", "program": "our DFT code", "energy_above_hull_meV_per_atom": 0, "magnetic_order": "none"}, "notes_on_the_results": {"notes": ["Part of As 4p lies far down, among the s bands, which pull its lower mark down to −11.6 eV, and can pull its centre too, which comes out at −4.01 eV, so neither is given as a value.", "The highest energy at which K 3p holds most of the states is −12.56 eV, and the next band begins 1.00 eV above that."]}, "run_times": {"this_property": ["Our DFT code, r²SCAN+rVV10 single point with density of states (28 atoms, 3×3×3 k-mesh, 6×6×6 k-mesh for the density of states): 72 s on 16 vCPUs (AMD EPYC)."]}}